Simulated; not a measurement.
{"formula": "K2Cr2GeS6", "space_group": "C2/m", "property": "magnetic ground state among collinear orders", "method": {"name": "r²SCAN", "program": "dft", "known_error": "On insulators without a U in our tests, it told rightly whether a magnet has a net moment or is an antiferromagnet in 124 of 135, missed measured ordered moments by 0.4 μB on average, and gave an order to 9 of 22 that really have none. Its competing phases and elements may have used any of our builds. Put on one zero, their energies agreed within 0.13 meV per atom in nine of ten, but about one magnetic run in fifty ended in another state."}, "notes": ["The moments are spins alone, and a site's is that within a sphere whose radius is about 0.4 of its atom's shortest bond.", "A label such as S2 counts that element's sites, in the structure's order."], "caution": "Some of these results are doubtful; see the notes after them.", "structure": {"cell": {"a": 6.14, "b": 10.603, "c": 7.689, "beta": 105.44}, "sites": [["K", "4g", 0, 0.1684, 0], ["Cr", "4h", 0, 0.3334, 0.5], ["Ge", "2c", 0, 0, 0.5], ["S", "4i", 0.272, 0, 0.323], ["S", "8j", 0.226, 0.1663, 0.6751]], "relaxed_in": "r²SCAN", "starting_structure": "a calculated one from the Alexandria database"}, "values": {"magnetic_order": "antiferromagnetic", "kind_of_order_is_decided_in_this_method": true, "net_moment_μB_per_formula_unit": 0.0, "site_moments_μB": {"Cr": [2.72, -2.72], "S2": [0.06, -0.06]}, "list_of_orders": [{"order": "the ground state's order (spins opposed in none of the Cr–Cr pairs at 3.53 Å, all at 3.57 Å and all at 7.67 Å)", "energy_meV_per_magnetic_atom": -14.8}, {"order": "spins opposed in none of the Cr–Cr pairs at 3.53 Å, all at 3.57 Å and none at 7.67 Å", "energy_meV_per_magnetic_atom": -14.7}, {"order": "spins opposed in half of the Cr–Cr pairs at 3.53 Å, none at 3.57 Å and half at 7.67 Å", "energy_meV_per_magnetic_atom": -14.1}, {"order": "spins opposed in half of the Cr–Cr pairs at 3.53 Å, all at 3.57 Å and half at 7.67 Å", "energy_meV_per_magnetic_atom": -2.4}, {"order": "spins opposed in all of the Cr–Cr pairs at 3.53 Å, none at 3.57 Å and none at 7.67 Å", "energy_meV_per_magnetic_atom": -2.0}, {"order": "parallel spins", "energy_meV_per_magnetic_atom": 0}]}, "ground_state": {"method": "r²SCAN", "program": "dft", "energy_above_hull_meV_per_atom": 44}, "notes_on_the_results": {"notes": ["By their coarse meshes of k-points, the list's energies can be several meV off.", "Spins are opposed in 1/3 of the Cr–Cr pairs at 3.54 Å.", "This is the lowest state found from 11 collinear starts. The list's distances and energies, per Cr, are from rougher runs with fewer k-points, on the structure relaxed from parallel spins. With the two compared states relaxed and with the full k-points, this state lies 16.7 meV per Cr below parallel spins. The list leaves out further states, from −1.7 up.", "Without a U, the gap in r²SCAN of a compound with moments on an open d shell can be several times too narrow."]}}